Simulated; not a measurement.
{"formula": "BaF2", "space_group": "Fm-3m", "property": "a first look at the mean thermal expansion and, from orthorhombic up, each axis's", "method": {"name": "quasi-harmonic phonons in a learned potential, starting from the crystal as relaxed in r²SCAN", "program": "the learned potential PET-MAD", "settings": {"potential": "PET-MAD"}, "run_in": "PET-MAD", "by_quantity": ["bulk modulus: PET-MAD, Reuss's bound at 300 K, on a structure that the potential relaxed and DFT didn't", "Grüneisen parameter, linear thermal expansion: PET-MAD, quasi-harmonic to first order, on a structure that the potential relaxed and DFT didn't, at 300 K", "heat capacity: PET-MAD, quasi-harmonic to first order, at constant pressure, on a structure that the potential relaxed and DFT didn't, at 300 K", "mean linear thermal expansion: PET-MAD, quasi-harmonic to first order, on a structure that the potential relaxed and DFT didn't"], "in_general": "The potential, not DFT, relaxes the crystal, whose phonons are calculated with it pulled and pushed. Grüneisen's relation gives the expansion, at the volume of 0 K. A potential's phonons can change erratically with strain. Which axis expands most is often wrong. The potential gives the forces and stresses. Our own scripts relax the crystal and take its compliance and force constants by finite differences, phonopy interpolates those, and the scripts sum over the modes.", "caveats": ["This first-order formula was chosen here over the full quasi-harmonic one because it matched measured expansions better, and this crystal may have been among those compared."]}, "structure": {"cell": {"a": 6.195}, "sites": [["Ba", "4a", 0, 0, 0], ["F", "8c", 0.25, 0.25, 0.25]], "relaxed_in": "r²SCAN", "starting_structure": "a measured one from the Crystallography Open Database"}, "values": {"mean_linear_thermal_expansion_at_300_K_by_a_learned_potential_in_10⁻⁶/K": 17.6, "mean_linear_thermal_expansion_from_300_to_1000_K_by_a_learned_potential_in_10⁻⁶/K": 18.5, "mean_Grüneisen_parameter_at_300_K_by_a_learned_potential": 1.61, "thermal_pressure_coefficient_at_300_K_by_a_learned_potential_in_MPa/K": 3.13, "Reuss_bulk_modulus_at_300_K_by_a_learned_potential_in_GPa": "56.8 (and 61.3 at 0 K without vibrations)", "heat_capacity_at_constant_pressure_at_300_K_by_a_learned_potential_in_J/(K·mol_of_atoms)": 23.8, "thermal_expansion_along_a_at_300_K_by_a_learned_potential_in_10⁻⁶/K": 17.6, "thermal_expansion_along_b_at_300_K_by_a_learned_potential_in_10⁻⁶/K": 17.6, "thermal_expansion_along_c_at_300_K_by_a_learned_potential_in_10⁻⁶/K": 17.6}, "notes_on_the_results": {"notes": ["Thermal expansion, quasi-harmonic to first order, in the learned potential PET-MAD, which learned r²SCAN. The potential itself relaxed the crystal, to 19.78 Å³ per atom, and every value here is for that structure, which DFT didn't relax. The phonons are on a dense mesh, with the crystal pulled and pushed a little. It leaves out electrons, spins, defects, melting and other changes of phase, and any anharmonicity beyond the modes' shift with strain.", "At 300 K the mean linear coefficient is 17.6 × 10⁻⁶/K. The mean coefficient is 10.4 at 100 K, 16.0 at 200 K, 18.1 at 400 K, 18.4 at 500 K, 18.7 at 700 K and 18.8 at 1000 K, and averages 18.5 from 300 to 1000 K. The modes and the stiffness are kept as at 0 K, so a real crystal's coefficient usually rises further when hot.", "At 300 K the coefficient is the mean Grüneisen parameter, 1.61, times the heat capacity, 1.94 J/(K cm³), over three times the bulk modulus, 59.4 GPa by Reuss's bound, all at the volume that zero-point motion gives at 0 K. The first two multiply to the thermal pressure coefficient, by which the pressure rises at fixed volume: 3.13 MPa/K.", "The lowest third of the modes, at 98 cm⁻¹ on average and with 90% of their kinetic energy on Ba, have a Grüneisen parameter of 0.95, and add 3.6 × 10⁻⁶/K to the mean coefficient. For the middle third (190 cm⁻¹, 93% on F) those are 2.39 and 8.7, and for the highest (257 cm⁻¹, 97% on F) 1.53 and 5.3.", "Zero-point motion changes the static crystal's volume by +0.78%, and warming to 300 K by a further +1.05%. That takes the bulk modulus from the static crystal's 61.3 GPa to 56.8. The heat capacity at 300 K is 23.2 J/(K·mol of atoms) at constant volume, and 23.8 at constant pressure."]}, "run_times": {"this_calculation": ["The learned potential PET-MAD, relaxation (3 atoms): 19 s on 4 vCPUs (AMD EPYC).", "The learned potential PET-MAD, relaxation, and quasi-harmonic phonons in supercells (3-atom unit cell): 51 s on 4 vCPUs (AMD EPYC).", "Together these used 4.7 vCPU-minutes."]}}